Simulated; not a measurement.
{"formula": "Sr2Mn2OSe2F2", "space_group": "I4/mmm", "property": "effective masses", "method": {"name": "r²SCAN without spin–orbit coupling or phonons, as the bare bands' conductivity masses, averaged over each edge's carriers at 300 K", "program": "The DFT code and BoltzTraP2 26.3.1", "known_error": "We have no test on magnets, whose masses depend strongly on the functional."}, "notes": ["A carrier's mass is the harmonic mean over directions.", "The distance to the next band is the least at one k-point, among the states within 0.1 eV of the edge.", "The moments are held in their order, which a real crystal may have lost at 300 K. Another order, even of nearly the same energy, can halve or double a heavy mass.", "Values are capped at 50 mₑ. A heavier mass is only rough, and the interpolation's noise can make it far too light.", "The remaining notes are on the crystal's structure and ground state.", "r²SCAN can choose the wrong magnetic order, or give one to a crystal that really has none."], "caution": "Some of these results are doubtful; see the notes after them.", "structure": {"cell": {"a": 4.128, "c": 18.979}, "sites": [["Sr", "4e", 0, 0, 0.1768], ["Mn", "4c", 0, 0.5, 0], ["O", "2a", 0, 0, 0], ["Se", "4e", 0, 0, 0.4002], ["F", "4d", 0, 0.5, 0.25]], "relaxed_in": "r²SCAN", "starting_structure": "a calculated one from the Materials Cloud three-dimensional crystals database, as copied in the data set Massive Atomic Diversity"}, "values": {"electron_mass_mₑ": 1.3, "electron_masses_by_direction_mₑ": {"in the ab plane": 0.85, "along c": "over 50"}, "electron_density_of_states_mass_mₑ": 2.6, "effective_density_of_conduction_states_at_300_K_per_cm3": 1.1e+20, "distance_to_the_next_conduction_band_of_its_spin_eV": 0.0, "hole_mass_mₑ": 1.9, "hole_masses_by_direction_mₑ": {"in the ab plane": 1.3, "along c": "over 50"}, "hole_density_of_states_mass_mₑ": 5.2, "effective_density_of_valence_states_at_300_K_per_cm3": 3e+20, "distance_to_the_next_valence_band_of_its_spin_eV": 0.58}, "ground_state": {"method": "r²SCAN", "program": "dft", "energy_above_hull_meV_per_atom": 0, "magnetic_order": "antiferromagnetic"}, "notes_on_the_results": {"notes": ["Electrons: 0.85 mₑ in the ab plane and 330 along c, with a harmonic mean of 1.27. Their density-of-states mass, with all bands and valleys, is 2.60 mₑ. At the edge's own wavevector, the next band of its spin lies 0.02 eV higher. Among the states within 0.1 eV of the edge, that vertical distance falls to zero.", "Holes: 1.27 mₑ in the ab plane and over 15000 along c, with a harmonic mean of 1.90. Their density-of-states mass, with all bands and valleys, is 5.19 mₑ. At the edge's own wavevector, the next band of its spin lies 1.10 eV lower. Among the states within 0.1 eV of the edge, that vertical distance falls to about 0.58 eV.", "The gap of these bands, 1.45 eV, is well under HSE06's, 2.74, but HSE06 can overstate the gaps of such compounds, so either may be the nearer.", "The magnetic cell is twice as large as the crystal's primitive cell. That folds the bands, so the next band can be the same one, brought from another wavevector.", "The remaining notes are on the crystal's structure and ground state.", "Without a U, the gap in r²SCAN of a compound with moments on an open d shell can be several times too narrow."]}, "run_times": {"this_property": ["r²SCAN single point with band energies, 7 runs (18 atoms, 128 k-points, spin-polarised): from 16 s (bands at 1 k-point) to 68 s (bands at 320 k-points) on 16 vCPUs (AMD EPYC), summing to 5.6 min.", "BoltzTraP2, band interpolation and Boltzmann transport (18 atoms, 8 bands, 533 irreducible k-points): 21 s on 4 vCPUs (AMD EPYC).", "Together these used 90 vCPU-minutes."]}}